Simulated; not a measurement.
{"formula": "AuGeSiP3", "space_group": "Cm", "property": "optical response and colour of a metal", "method": {"name": "r²SCAN", "program": "dft", "known_error": "In our tests on 21 metals, its reflectance near 633 nm missed the measured one by 4 percentage points in the median, but by 19 to 28 in copper, TiN and AuAl₂, and in an earlier test by 38 in VN."}, "notes": ["The spectrum is that of independent particles, without local fields or spin–orbit coupling. The free electrons' damping isn't calculated, but taken as 0.1 eV. The transitions between bands are smeared by 0.1 eV, and their lifetimes, which would smooth peaks and dips, are left out.", "A reflectance is a flat surface's at normal incidence, and the colour is that of its mirror reflection in daylight. They and ε are means over polarisations. The film is free-standing and has that mean ε, and the sunlight is AM1.5G. The sphere is far smaller than the wavelength, and a value for a range is a mean over photon energy."], "caution": "Some of these results are doubtful; see the notes after them.", "structure": {"cell": {"a": 12.633, "b": 3.796, "c": 5.508, "beta": 115.67}, "sites": [["Au", "2a", 0, 0, 0], ["Ge", "2a", 0.3338, 0, 0.3345], ["Si", "2a", 0.664, 0, 0.6634], ["P", "2a", 0.17, 0, 0.9095], ["P", "2a", 0.5036, 0, 0.2789], ["P", "2a", 0.8255, 0, 0.5839]], "relaxed_in": "r²SCAN", "starting_structure": "a calculated one from the Open Quantum Materials Database"}, "values": {"unscreened_plasma_energy_of_free_electrons_eV": null, "polarisation_of_plasmon_and_onset": "none, as they are those of the mean ε", "lowest_plasmon_eV": null, "interband_onset_eV": null, "reflectance_percent": {"450 nm": 46, "550 nm": 44, "633 nm": 43, "650 nm": 43}, "permittivity_at_633_nm": {"ε1": 20, "ε2": 10}, "interband_ε2": {"0.5 eV": 5.8, "0.75 eV": 3.5, "1 eV": 2.5, "1.25 eV": 2.6, "1.5 eV": 3.8, "2 eV": 11, "3 eV": 19, "5 eV": 10}, "colour_CIELAB": {"L*": 72, "a*": 0, "b*": -2, "C*": 2}, "sunlight_absorbed_by_an_opaque_piece_percent": 59, "daylight_through_a_10_nm_film_percent": 27, "width_of_hyperbolic_range_eV": 0.07, "absorption_of_a_small_sphere_in_water_um2_per_um3": {"400 to 700 nm": 6.0, "700 to 1350 nm": 1.4}, "mean_interband_ε2_from_800_to_2500_nm": 3.3}, "ground_state": {"method": "r²SCAN", "program": "dft", "energy_above_hull_meV_per_atom": 61, "magnetic_order": "none"}, "notes_on_the_results": {"notes": ["In this method it is a semimetal, whose few free carriers depend on how the Fermi level is smeared. Their plasma energy comes out about 1.1 eV (1.7 along b, 0.8 at 22° from c and 0.6 at 48° from a), which is too rough to count as a value, and the plasmon gets none either.", "Up to 8 eV, the mean ε₂ of the transitions between bands has a local peak of 21 at 3.4 eV. It is already over 1 at 0.3 eV, the lowest energy that is looked at, so no onset is given.", "At 633 nm, by axis, ε is 15 + 5.8i along b, 22 + 14i at 8° from c and 25 + 10i nearly perpendicular to the bc plane. Depending on the polarisation, the reflectance runs from 37 to 47%, a contrast of 11 points by the unrounded values.", "The absorption of a small sphere of it in water has no strong, clear peak between 0.5 and 5 eV, but rises to 50 μm² per μm³ by 5 eV. The sphere's plasmon needs ε₁ near −3.5 and a small ε₂.", "From 0.3 eV, the lowest energy that is looked at, to 0.37 eV the crystal is hyperbolic: ε₁ is negative for one polarisation and positive for another, and in both larger in size than ε₂. The loss matters least at 0.32 eV, where ε is −36 + 33i along b and 13 + 4.7i at 40° from c. Its upper end is set by the negative ε₁, and just beyond it ε is −21 + 22i along b.", "The remaining notes are on the crystal's structure and ground state.", "The ground state's bands, in r²SCAN, touch or overlap only slightly, and that functional can close a real gap."]}, "run_times": {"this_property": ["r²SCAN single point with independent-particle optics (6 atoms, 480 k-points, 35 empty bands): 22 min on 4 vCPUs (AMD EPYC)."]}}